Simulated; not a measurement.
{"property": "how strain changes a hop's barrier", "host": "fcc Pt", "formula": "Pt", "defect": "an interstitial O", "symbol": "O_i", "method": "Plane-wave PAW DFT, in a supercell of 108 sites with 4×4×4 k-points, Methfessel–Paxton smearing of 0.2 eV and the defect's own symmetry, at 0 K and without vibrations, dispersion or spin–orbit coupling. The starts are the lowest form and the highest saddle of the lowest path for long-range travel that a search with elastic bands had found in r²SCAN, without strain and with an older build. PBEsol relaxed the atoms to 0.005 eV/Å without strain, and to 0.01 at each strain of the series. The saddle, to twice those forces, came from a minimum-mode search on 2×2×2 k-points that tested its curvature and order once but not its ends, and was mostly followed by relaxations across that mode and our own Newton steps along it. r²SCAN and RPBE each moved the atoms again, without strain. Each method has its own lattice and elastic constants, and its cutoff's middle is 510 eV in PBEsol, 570 eV in r²SCAN and 510 eV in RPBE. Each relaxed cell was searched for lower electronic states of that symmetry. A strained one starts from the unstrained structure and magnetic order, so another form may come lower under strain. Dipoles come from the stress less the perfect supercell's, averaged over the defect's own symmetry.", "known_error": "This kind missed its check against measurements. The main methods missed five measured migration volumes, all small and four of them in metals, by 93% of their mean size on average, and one in its sign. PBEsol came within 15% on average of ten activation volumes of diffusion in Cu, Ag, Au and Al, but those are mostly the vacancy's formation. Five interstitials' anisotropies at rest in bcc metals came within 4% on average, though four were measured only as one range. No compound or saddle's anisotropy was checked. The k-mesh suits the barrier and the migration volume, in which its error mostly cancels, but is coarse for each state's own relaxation volume and dipole. ", "definitions": "Strain and stress are positive in tension. The conventional cell's a lies along x and its b in the plane of x and y, and tensors are listed as xx, yy, zz, yz, xz and xy. The elastic dipole is minus the formation energy's slope in the strain, with the atoms' chemical potentials fixed. The relaxation volume is that energy's slope in the pressure, where 1 Å³ is 6.24 meV/GPa. It's the crystal's change of volume at a fixed number of sites. An atom's listed neighbours are only its nearest, and may leave out bonds that are over about a tenth longer. The barrier is the saddle's energy over the lowest form's, which needn't lie beside it, and leaves out the defect's formation. The migration dipole is the saddle's less the mean over the lowest form's orientations, and a positive migration volume means that pressure raises the barrier. Under biaxial strain the crystal is a film on the named plane with a free face, and under uniaxial stress a bar along the named direction with free sides, both by linear elasticity. Slopes are for the printed orientation under each equivalent plane or direction. The series takes at each sign the one that lowers the energy most, as if the defect could turn, and does so for the form and the saddle separately, so it gives the easiest copy of this hop, which needn't be enough for long-range travel. The barrier's slopes hold only while a strain splits the lowest form's orientations by less than kT.", "notes": ["r²SCAN has no value for the lowest form, since the perfect supercell fell into another electronic state.", "r²SCAN has no value for the saddle, since the perfect supercell fell into another electronic state."], "host_crystal": {"space_group": "Fm-3m", "a_b_c_Å": {"PBEsol": [3.918, 3.918, 3.918], "r²SCAN": [3.94, 3.94, 3.94], "RPBE": [3.992, 3.992, 3.992]}, "volume_per_atom_Å3": {"PBEsol": 15.03, "r²SCAN": 15.29, "RPBE": 15.91}, "bulk_modulus_GPa": {"PBEsol": 288, "r²SCAN": 272, "RPBE": 230}, "elastic_constants_in_PBEsol_GPa": {"C11": 359, "C12": 253, "C44": 76}}, "lowest_form": {"structure_in_PBEsol": {"point_group_within_0.04_Å": "-43m", "in_words": "One O lies between the sites, with 4 Pt at 1.98 Å.", "nearest_atoms_Å": ["O 0.00 0.00 0.00", "Pt -1.14 1.14 1.14", "Pt -1.14 -1.14 -1.14", "Pt 1.14 1.14 -1.14", "Pt 1.14 -1.14 1.14"]}, "Bader_charges_and_volumes_in_PBEsol": "O -0.76 e and 7.2 Å³", "elastic_dipole_eV": {"PBEsol": [21.7, 21.7, 21.7, 0.0, 0.0, 0.0], "RPBE": [19.1, 19.1, 19.1, 0.0, 0.0, 0.0]}, "relaxation_volume_Å3": {"PBEsol": 12.1, "RPBE": 13.3}}, "saddle": {"structure_in_PBEsol": {"point_group_within_0.04_Å": "mm2", "in_words": "One O lies between the sites, with 2 Pt at 1.95 Å and 2 Pt at 2.14 Å. The host's other largest moves are Pt by 0.37 Å and Pt by 0.37 Å.", "nearest_atoms_Å": ["O 0.00 0.00 0.00", "Pt -1.86 0.58 0.00", "Pt 0.58 -1.86 0.00", "Pt 0.54 0.54 2.00", "Pt 0.54 0.54 -2.00"]}, "Bader_charges_and_volumes_in_PBEsol": "O -0.76 e and 7.0 Å³", "elastic_dipole_eV": {"PBEsol": [25.0, 25.0, 18.9, 0.0, 0.0, -0.4], "RPBE": [23.1, 23.1, 17.1, 0.0, 0.0, 0.0]}, "relaxation_volume_Å3": {"PBEsol": 12.8, "RPBE": 14.7}}, "hop": {"largest_moves_between_its_ends": "O by (0.0, 0.0, 2.0) Å", "barrier_eV": {"PBEsol": 1.6, "RPBE": 1.45}, "migration_dipole_eV": {"PBEsol": [3.3, 3.3, -2.8, 0.0, 0.0, -0.4], "RPBE": [4.0, 4.0, -2.1, 0.0, 0.0, 0.0]}, "migration_volume_Å3": {"PBEsol": 0.7, "RPBE": 1.3}, "slopes_of_the_barrier": {"meV_per_%_of_biaxial_strain": {"(1 1 1), (1 1 -1)": {"PBEsol": -16, "RPBE": -14}, "(1 -1 -1), (1 -1 1)": {"PBEsol": -4, "RPBE": -15}}, "meV_per_%_of_strain_under_uniaxial_stress": {"[1 0 0], [0 1 0]": {"PBEsol": -31, "RPBE": -32}, "[0 0 1]": {"PBEsol": 55, "RPBE": 54}}}, "classical_rates_with_an_assumed_prefactor_of_1e13_per_s": {"at_400_°C": {"log10_of_hops_per_s": {"PBEsol": 1.1, "RPBE": 2.1}, "factor_at_1_GPa_of_pressure": {"PBEsol": 0.93, "RPBE": 0.87}, "range_of_the_methods_in_decades": 1.1}}}, "agreement_of_the_methods": "Each of the defect's volumes and slopes has 2 methods. Of the 7 that aren't close to zero, they agree on every sign, and their range is a median 10% of the largest size.", "series_in_PBEsol": {"hydrostatic_pressure": {"volume_change_%": [-1.5, 0.0, 1.5], "pressure_GPa": [4.51, 0.0, -4.14], "lowest_form": {"mean_distance_from_O_to_its_4_nearest_Pt_Å": [1.971, 1.981, 1.991]}, "saddle": {"mean_distance_from_O_to_its_4_nearest_Pt_Å": [2.034, 2.043, 2.052]}, "barrier_eV": [1.612, 1.596, 1.574]}, "biaxial_strain_on_(1 1 1)_unless_another_is_named": {"strain_%": [-2.0, -1.0, 0.0, 1.0, 2.0], "stress_GPa": [-8.06, -3.65, 0.0, 3.17, 6.1], "volume_change_per_unit_strain": 0.78, "lowest_form": {"mean_distance_from_O_to_its_4_nearest_Pt_Å": [1.971, 1.976, 1.981, 1.987, 1.993]}, "saddle": {"plane": ["(1 -1 -1)", "(1 -1 -1)", null, "(1 1 1)", "(1 1 1)"], "mean_distance_from_O_to_its_4_nearest_Pt_Å": [2.045, 2.042, 2.043, 2.049, 2.056]}, "barrier_eV": [1.355, 1.534, 1.596, 1.564, 1.499]}, "uniaxial_stress_along_[1 0 0]_unless_another_is_named": {"strain_%": [-1.0, 0.0, 1.0], "stress_GPa": [-1.44, 0.0, 1.56], "volume_change_per_unit_strain": 0.17, "lowest_form": {"mean_distance_from_O_to_its_4_nearest_Pt_Å": [1.98, 1.981, 1.982]}, "saddle": {"direction": ["[0 0 1]", null, "[1 0 0]"], "mean_distance_from_O_to_its_4_nearest_Pt_Å": [2.034, 2.043, 2.04]}, "barrier_eV": [1.538, 1.596, 1.558]}}, "run_times": ["PBEsol relaxation and search for lower states of the perfect supercell, in the DFT code (108 atoms): 168 s on 32 vCPUs (AMD EPYC).", "PBEsol relaxation and search for lower states, in the DFT code (109 atoms): 158 s on 32 vCPUs (AMD EPYC).", "PBEsol relaxations and searches for lower states under strain of the perfect supercell, in the DFT code, 5 runs (108 atoms): 236 to 666 s each on 32 vCPUs (Intel Xeon).", "PBEsol relaxations and searches for lower states under strain, in the DFT code, 3 runs (109 atoms): 453 to 1,385 s each on 32 vCPUs (AMD EPYC, Intel Xeon).", "PBEsol saddle search, in the DFT code (109 atoms): 717 s on 32 vCPUs (Intel Xeon).", "PBEsol saddle search and search for lower states, in the DFT code (109 atoms): 498 s on 32 vCPUs (Intel Xeon).", "PBEsol saddle searches and searches for lower states under strain, in the DFT code, 3 runs (109 atoms): 643 to 2,409 s each on 32 vCPUs (AMD EPYC, Intel Xeon).", "PBEsol saddle searches and searches for lower states under strain, in the DFT code, in which at least one calculation stopped for want of memory (109 atoms): 1,032 s on 32 vCPUs (AMD EPYC).", "r²SCAN relaxation and search for lower states of the perfect supercell, in the DFT code (108 atoms): 297 s on 32 vCPUs (AMD EPYC).", "r²SCAN relaxation and search for lower states, in the DFT code (109 atoms): 1,139 s on 32 vCPUs (AMD EPYC).", "r²SCAN saddle search and search for lower states, in the DFT code (109 atoms): 1,544 s on 32 vCPUs (Intel Xeon).", "RPBE relaxation and search for lower states of the perfect supercell, in the DFT code (108 atoms): 135 s on 32 vCPUs (Intel Xeon).", "RPBE relaxation and search for lower states, in the DFT code (109 atoms): 631 s on 32 vCPUs (AMD EPYC).", "RPBE saddle search and search for lower states, in the DFT code (109 atoms): 1,543 s on 32 vCPUs (AMD EPYC)."]}